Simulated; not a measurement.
{"formula": "BaTiV2O8", "space_group": "P-3m1", "property": "vacancy", "of": {"defect": "Ti vacancy", "charge": 0}, "method": {"name": "r²SCAN supercell, relaxed in a fixed cell", "program": "dft", "known_error": "In 25 pure metals the vacancy's energy was 0.3 eV from the measured one on average and up to 1.1 eV off, and five vacancies other than O's in compounds with a gap were 0.2 to 1.1 eV too low; no alloy or metallic compound was checked, and of magnetic compounds only two oxides, whose O vacancies were 0.3 and 0.9 eV too high."}, "notes": ["It is in a supercell of 96 atoms that repeats every 11.0 Å.", "In the compound the chemical potential of Ti is at most its element's, and wherever it is lower, the vacancy costs less by as much.", "Only the neutral defect was calculated, though in a crystal with a gap a charged one may cost less.", "The remaining notes are on the crystal's structure and ground state.", "In our tests on thirteen oxides of pentavalent V, the gap in r²SCAN was from 13% narrower than the measured one to 30% wider, and more often wider."], "caution": "Some of these results are doubtful; see the notes after them.", "values": {"formation_energy_with_its_atom_put_in_its_element_eV": 13.83, "the_same_with_no_atom_moved_eV": 18.31, "element_as": "ω-Ti (space group P6/mmm, lower in r²SCAN than its usual form)", "change_of_net_moment_muB": 2.0}, "structure": {"cell": {"a": 5.505, "c": 7.115}, "sites": [["Ba", "1a", 0, 0, 0], ["Ti", "1b", 0, 0, 0.5], ["V", "2d", "1/3", "2/3", 0.2603], ["O", "2d", "1/3", "2/3", 0.029], ["O", "6i", 0.1607, 0.8393, 0.3331]], "relaxed_in": "r²SCAN", "starting_structure": "a calculated one, made by putting other elements into a structure from the Materials Project or the Crystallography Open Database and relaxing it with the learned potential PET-OMat"}, "ground_state": {"method": "r²SCAN", "program": "dft", "energy_above_hull_meV_per_atom": 0, "magnetic_order": "none"}, "notes_on_the_results": {"notes": ["Those differ slightly, which adds to the error of any difference between the runs, and can by itself fail a check.", "Relaxing moves the nearest atoms: 6 O by between 0.11 Å inwards and 1.56 Å outwards. That counts only the distance from the site, and the whole move is up to 2.36 Å. The distances that shorten by 0.4 Å or more, to under 3.6 Å, are 2 O–V from 3.99 to 1.79 Å, 1 O–O from 2.65 to 1.20 Å, 3 Ba–O from 3.19 to 2.75 Å, 2 V–V from 4.66 to 3.26 Å, 2 Ba–O from 4.86 to 3.37 Å, 2 O–Ti from 4.41 to 3.30 Å and 45 more, which may include new bonds. Further out, 1 Ba, 2 V and 10 O move by 0.6 to 1.4 Å.", "The crystal's gap in r²SCAN is 2.67 eV, and the vacancy leaves 2.0 electrons in it, about 0.5 eV above the valence band.", "The vacancy is set against the supercell relaxed without it, which lies 0.12 eV under the undistorted crystal. A learned potential (PET-OMat) finds the crystal itself ready to distort, as DFT does, so DFT started from the undistorted crystal. There was no general search for other minima, and one may be lower. Six further starting structures for DFT had a new bond or two between the vacancy's anions, or one anion moved into the empty site. One of the first kind gave the lowest form. Its lead over the other forms may include the crystal's own gain. Also relaxed: the same site from a starting structure with an anion in the empty site, 1.04 eV higher (its largest move is O's 1.56 Å and its shortest new contact is O–O at 1.38 Å); the same site from a starting structure with bonded anions, 1.72 eV higher (its largest move is O's 1.71 Å and its shortest new contact is O–O at 1.20 Å); the same site from a starting structure with bonded anions, 1.85 eV higher (its largest move is O's 0.78 Å and its shortest new contact is O–O at 1.29 Å); the same site from a starting structure with bonded anions, 2.39 eV higher; the same site from a starting structure with bonded anions, 3.45 eV higher; the same site from the undistorted crystal, 4.21 eV higher."]}, "run_times": {"this_property": ["The learned potential PET-OMat, relaxations of a supercell with a vacancy (95 atoms, 1 defect position): 3.2 min on 16 vCPUs (AMD EPYC).", "r²SCAN relaxation in a fixed cell, 12 runs (9 k-points): from 39 s (95 atoms, 7 steps) to 5.0 min (95 atoms, spin-polarised, 21 steps) on 16 vCPUs (AMD EPYC), summing to 29 min.", "r²SCAN single point, 23 runs: from 34 s to 3.6 min (both of those: 95 atoms, 9 k-points, spin-polarised) on 16 vCPUs (AMD EPYC), summing to 34 min.", "r²SCAN single point, 2 runs (12 atoms): 6 s (72 k-points) and 6 s (144 k-points) on 4 vCPUs (AMD EPYC).", "r²SCAN single point, 2 runs (95 atoms, 9 k-points, spin-polarised): 6.9 to 8.1 min each on 16 vCPUs (AMD EPYC).", "Together these used 22 vCPU-hours.", "Its runs, timed or not, include those on the perfect crystal, but not any shared ones behind its element's energy."]}}